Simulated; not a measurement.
{"series": "Ti(CH3CH(CH3)O)4* + H* → Ti(CH3CH(CH3)O)3* + CH3CH(CH3)OH*, on the clean faces of conductors", "what_changes": "the face", "about": "These values are gathered from the members' own records, and the series may have further members that aren't given here. A pair of members is compared in the methods that have both. The methods disagree on it if two put it in opposite orders, each by more than any stated margin, and it's otherwise too close to tell if one is within that margin. Signs are counted likewise. A percentage is null where the mean size is within the margin. Agreement between methods doesn't show that they're right.", "quantities": [{"quantity": "the reaction's energy, in eV", "methods_and_checks": ["Plane-wave PAW DFT. rev-vdW-DF2 made the structures and vibrations, from starts that learned potentials proposed, and r²SCAN+rVV10, optB88-vdW and RPBE are single points on those structures. optB88-vdW is close kin to rev-vdW-DF2, so their agreement shows little, and RPBE has no dispersion, so it binds large fragments too weakly. A star marks what is adsorbed. Each fragment is alone in its cell on a clean face, where a film that grows is crowded and rough. Energies are electronic, with no zero-point energy unless they say so. Against 9 binding energies of H, O and small molecules on Ru, Rh and Ir, derived from measurements, the mean absolute error was 0.33 eV (29% of the mean size) in rev-vdW-DF2, 0.49 (43%) in r²SCAN+rVV10, 0.33 (29%) in optB88-vdW and 0.29 (25%) in RPBE. In rev-vdW-DF2, all of them were too strong. RPBE's error is mostly that of NH₃ and two alkanes, which it binds too weakly or not at all. In rev-vdW-DF2, 7 differences between them of over 0.2 eV (0.61 on average) were 25% off, and 100% had the right sign. So rev-vdW-DF2 missed our pass mark (0.2 eV and 25%, with differences under 50% off and 85% right in sign). Trends between faces are barely tested. No measured case had a halogen, a precursor or a large ligand, or was on Mo or a compound. In all 26 whole reactions that were checked against tabulated enthalpies (of metal halides, carbonyls and RuO₄), all four methods put the way from the gaseous precursor to the film too far uphill, by a mean 1.6 to 1.9 eV a molecule (47% to 57% of the mean size). Their spread doesn't show this error, and how it's shared among the steps is unknown."], "members": [{"member": "Al₃Ti(110)", "rev-vdW-DF2": 1.03, "r²SCAN+rVV10": 1.07, "optB88-vdW": 1.18, "RPBE": 0.06}, {"member": "C49-TiSi₂(021)", "note": "Ti(CH3CH(CH3)O)4* is taken as it lands from the gas, with no full bond from its Ti to the slab. A form with one may be much lower, and may be the one in which it lands on another face.", "rev-vdW-DF2": 0.7, "r²SCAN+rVV10": 0.79, "optB88-vdW": 0.83, "RPBE": 0.31}, {"member": "C54-TiSi₂(111)", "rev-vdW-DF2": 0.78, "r²SCAN+rVV10": 0.93, "optB88-vdW": 0.92, "RPBE": 0.34}, {"member": "C54-TiSi₂(131)", "rev-vdW-DF2": -0.69, "r²SCAN+rVV10": -0.76, "optB88-vdW": -0.58, "RPBE": -1.2}, {"member": "TiN(100)", "rev-vdW-DF2": 1.48, "r²SCAN+rVV10": 1.95, "optB88-vdW": 1.73, "RPBE": 0.42}, {"member": "Ti₅Si₃(0001)", "note": "Ti(CH3CH(CH3)O)4* has no spin in r²SCAN+rVV10, which would make the slab a stronger magnet. Its energy includes rev-vdW-DF2's change with spin less the clean slab's, of 0.00 eV. H* has no spin in r²SCAN+rVV10, which would make the slab a stronger magnet. Its energy includes rev-vdW-DF2's change with spin less the clean slab's, of -0.03 eV. H* had the program's warning on its electronic state: changed order, unconfirmed state. Ti(CH3CH(CH3)O)3* has no spin in r²SCAN+rVV10, which would make the slab a stronger magnet. Its energy includes rev-vdW-DF2's change with spin less the clean slab's, of 0.00 eV. Ti(CH3CH(CH3)O)3* had the program's warning on its electronic state: unconfirmed state. CH3CH(CH3)OH* has no spin in r²SCAN+rVV10, which would make the slab a stronger magnet. Its energy includes rev-vdW-DF2's change with spin less the clean slab's, of -0.01 eV. CH3CH(CH3)OH* had the program's warning on its electronic state: unconfirmed state.", "rev-vdW-DF2": 1.31, "r²SCAN+rVV10": 1.43, "optB88-vdW": 1.44, "RPBE": 1.1}, {"member": "γ-TiAl(110)", "rev-vdW-DF2": 1.42, "r²SCAN+rVV10": 1.54, "optB88-vdW": 1.58, "RPBE": 0.47}], "agreement": {"margin": 0.05, "all methods but RPBE": {"on_each_member's_sign": {"agree": 7, "disagree": 0}, "on_each_pair's_order": {"agree": 21, "disagree": 0}}, "all methods": {"on_each_member's_sign": {"agree": 7, "disagree": 0}, "on_each_pair's_order": {"agree": 15, "disagree": 4, "too_close_to_tell": 2}}, "r²SCAN+rVV10 against rev-vdW-DF2": {"on_each_member's_sign": {"agree": 7, "disagree": 0}, "on_each_pair's_order": {"agree": 21, "disagree": 0}, "mean_difference": 0.131, "mean_absolute_difference_as_percent_of_the_mean_size": 14.3, "mean_absolute_difference_in_changes_between_members_as_percent_of_their_mean_size": 22.1}, "optB88-vdW against rev-vdW-DF2": {"on_each_member's_sign": {"agree": 7, "disagree": 0}, "on_each_pair's_order": {"agree": 21, "disagree": 0}, "mean_difference": 0.153, "mean_absolute_difference_as_percent_of_the_mean_size": 14.4, "mean_absolute_difference_in_changes_between_members_as_percent_of_their_mean_size": 5.9}, "RPBE against rev-vdW-DF2": {"on_each_member's_sign": {"agree": 7, "disagree": 0}, "on_each_pair's_order": {"agree": 15, "disagree": 4, "too_close_to_tell": 2}, "mean_difference": -0.647, "mean_absolute_difference_as_percent_of_the_mean_size": 61.1, "mean_absolute_difference_in_changes_between_members_as_percent_of_their_mean_size": 49.8}}}, {"quantity": "the barrier, as the rise from the reactants to the highest of them, the top and the products, in eV", "methods_and_checks": ["Plane-wave PAW DFT. rev-vdW-DF2 made the structures and vibrations, from starts that learned potentials proposed, and r²SCAN+rVV10, optB88-vdW and RPBE are single points on those structures. optB88-vdW is close kin to rev-vdW-DF2, so their agreement shows little, and RPBE has no dispersion, so it binds large fragments too weakly. A star marks what is adsorbed. Each fragment is alone in its cell on a clean face, where a film that grows is crowded and rough. Energies are electronic, with no zero-point energy unless they say so. Against 15 barriers of small molecules on Ru, Rh, Ir and NiAl, derived from measurements (three are those of functionals that match molecular beams, one of them RPBE), the mean absolute error was 0.41 eV (46% of the mean size) in rev-vdW-DF2, 0.50 (55%) in r²SCAN+rVV10, 0.35 (39%) in optB88-vdW and 0.16 (18%) in RPBE. On average rev-vdW-DF2 put the 7 from the gas 0.56 eV (77%) too low, the 5 splittings on the surface 0.29 eV (31%) too low and the 3 recombinations 0.28 eV (22%) too high. In rev-vdW-DF2, 29 differences between them of over 0.2 eV (0.87 on average) were 58% off, and 86% had the right sign. So rev-vdW-DF2 missed our pass mark (0.2 eV and 25%, with differences under 50% off and 85% right in sign). RPBE met it. Trends between faces are barely tested. No measured case had a halogen, a precursor or a large ligand, or was on Mo or a silicide. In all 26 whole reactions that were checked against tabulated enthalpies (of metal halides, carbonyls and RuO₄), all four methods put the way from the gaseous precursor to the film too far uphill, by a mean 1.6 to 1.9 eV a molecule (47% to 57% of the mean size). Their spread doesn't show this error, and how it's shared among the steps is unknown."], "members": [{"member": "Al₃Ti(110)", "r²SCAN+rVV10": 2.0, "optB88-vdW": 1.98, "RPBE": 1.64}, {"member": "C49-TiSi₂(021)", "note": "Ti(CH3CH(CH3)O)4* is taken as it lands from the gas, with no full bond from its Ti to the slab. A form with one may be much lower, and may be the one in which it lands on another face. ", "r²SCAN+rVV10": 2.28, "optB88-vdW": 2.14, "RPBE": 2.06}, {"member": "C54-TiSi₂(111)", "rev-vdW-DF2": 1.81, "r²SCAN+rVV10": 1.93, "optB88-vdW": 1.85, "RPBE": 1.87}, {"member": "C54-TiSi₂(131)", "rev-vdW-DF2": 1.45, "r²SCAN+rVV10": 1.49, "optB88-vdW": 1.51, "RPBE": 1.45}, {"member": "TiN(100)", "rev-vdW-DF2": 1.64, "r²SCAN+rVV10": 2.01, "optB88-vdW": 1.78, "RPBE": 1.14}, {"member": "Ti₅Si₃(0001)", "note": "Ti(CH3CH(CH3)O)4* has no spin in r²SCAN+rVV10, which would make the slab a stronger magnet. Its energy includes rev-vdW-DF2's change with spin less the clean slab's, of 0.00 eV. H* has no spin in r²SCAN+rVV10, which would make the slab a stronger magnet. Its energy includes rev-vdW-DF2's change with spin less the clean slab's, of -0.03 eV. H* had the program's warning on its electronic state: changed order, unconfirmed state. Ti(CH3CH(CH3)O)3* has no spin in r²SCAN+rVV10, which would make the slab a stronger magnet. Its energy includes rev-vdW-DF2's change with spin less the clean slab's, of 0.00 eV. Ti(CH3CH(CH3)O)3* had the program's warning on its electronic state: unconfirmed state. CH3CH(CH3)OH* has no spin in r²SCAN+rVV10, which would make the slab a stronger magnet. Its energy includes rev-vdW-DF2's change with spin less the clean slab's, of -0.01 eV. CH3CH(CH3)OH* had the program's warning on its electronic state: unconfirmed state. The top has no spin in r²SCAN+rVV10, which would make the slab a stronger magnet. Its energy includes rev-vdW-DF2's change with spin less the clean slab's, of -0.01 eV. The top had the program's warning on its electronic state: unconfirmed state. ", "rev-vdW-DF2": 2.75, "r²SCAN+rVV10": 2.95, "optB88-vdW": 2.79, "RPBE": 2.93}, {"member": "γ-TiAl(110)", "rev-vdW-DF2": 2.12, "r²SCAN+rVV10": 2.29, "optB88-vdW": 2.23, "RPBE": 1.72}]}]}